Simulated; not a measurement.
{"formula": "MgZrSb", "space_group": "P4/nmm", "property": "optical response and colour of a metal", "method": {"name": "r²SCAN", "program": "dft", "known_error": "In our tests on 21 metals, its reflectance near 633 nm missed the measured one by 4 percentage points in the median, but by 19 to 28 in copper, TiN and AuAl₂, and in an earlier test by 38 in VN."}, "notes": ["The spectrum is that of independent particles, without local fields or spin–orbit coupling. The free electrons' damping isn't calculated, but taken as 0.1 eV. The transitions between bands are smeared by 0.1 eV, and their lifetimes, which would smooth peaks and dips, are left out.", "A reflectance is a flat surface's at normal incidence, and the colour is that of its mirror reflection in daylight. They and ε are means over polarisations. The film is free-standing and has that mean ε, and the sunlight is AM1.5G. The sphere is far smaller than the wavelength, and a value for a range is a mean over photon energy.", "The lowest plasmon is taken as the first energy at which ε₁ rises through zero with an ε₂ under 2, or under 5 if that zero is sharp. The strongest peak of energy loss can lie far higher. Over 8 eV ε₁ often grazes zero, so the plasmon can be many eV wide, and another zero could have counted. Its energy hasn't been tested against measurement."], "values": {"unscreened_plasma_energy_of_free_electrons_eV": 2.99, "least_unscreened_plasma_energy_over_polarisations_eV": 0.72, "polarisation_of_plasmon_and_onset": "across c", "lowest_plasmon_eV": 15.63, "interband_onset_eV": null, "reflectance_percent": {"450 nm": 51, "550 nm": 46, "633 nm": 44, "650 nm": 44}, "permittivity_at_633_nm": {"ε1": 17, "ε2": 13}, "interband_ε2": {"0.5 eV": 2.3, "0.75 eV": 2.6, "1 eV": 2.5, "1.25 eV": 2.9, "1.5 eV": 5.3, "2 eV": 13, "3 eV": 18, "5 eV": 12}, "colour_CIELAB": {"L*": 73, "a*": 0, "b*": -5, "C*": 5}, "sunlight_absorbed_by_an_opaque_piece_percent": 57, "daylight_through_a_10_nm_film_percent": 24, "width_of_hyperbolic_range_eV": 0.41, "absorption_of_a_small_sphere_in_water_um2_per_um3": {"400 to 700 nm": 7.7, "700 to 1350 nm": 2.3}, "mean_interband_ε2_from_800_to_2500_nm": 3.0}, "structure": {"origin_choice": 2, "cell": {"a": 4.344, "c": 7.407}, "sites": [["Mg", "2c", 0.25, 0.25, 0.3237], ["Zr", "2a", 0.75, 0.25, 0], ["Sb", "2c", 0.25, 0.25, 0.7126]], "relaxed_in": "r²SCAN", "starting_structure": "a calculated one from the Alexandria database"}, "ground_state": {"method": "r²SCAN", "program": "dft", "energy_above_hull_meV_per_atom": 0, "magnetic_order": "none"}, "notes_on_the_results": {"notes": ["The free electrons' plasma energy is 2.99 eV (3.6 across c and 0.7 along c). The plasmon is given for light polarised across c, where the crystal conducts best. That polarisation's ε₁ first rises through zero at 0.84 eV, but with an ε₂ of 5.5 that is too damped to count as a plasmon. The lowest zero that is sharp, or has little loss, is the plasmon at 15.63 eV.", "Up to 8 eV, the mean ε₂ of the transitions between bands has a local peak of 23 at 2.7 eV. For light polarised across c, the ε₂ of the transitions between bands is already over 1 at 0.3 eV, the lowest energy that is looked at, so no onset is given. A clear window, in which it stays under 1 just above the plasmon, is looked for only where the plasmon lies under 5 eV.", "Between 0.5 and 5 eV, a small sphere of it in water absorbs with its most prominent peak at 0.79 eV, where its cross-section for each volume is 9.1 μm² per μm³ and ε is −2.4 + 6.0i for the polarisation that absorbs most. By 5 eV that cross-section has risen further, to 45. The sphere's plasmon needs ε₁ near −3.5 and a small ε₂.", "From 0.3 eV, the lowest energy that is looked at, to 0.71 eV the crystal is hyperbolic: ε₁ is negative for one polarisation and positive for another, and in both larger in size than ε₂. The loss matters least at 0.40 eV, where ε is −59 + 22i across c and 12 + 1.7i along c. Its upper end is set by the negative ε₁, and just beyond it ε is −6.5 + 6.9i across c."]}, "run_times": {"this_property": ["r²SCAN single point with independent-particle optics (6 atoms, 392 k-points, 196-point k-mesh for the optics, 88 bands, k·p interpolation between the k-points): 53 s on 4 vCPUs (AMD EPYC)."]}}